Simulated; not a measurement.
{"formula": "La2HfN2S2", "space_group": "I4/mmm", "property": "lattice thermal conductivity", "of": {"temperature_K": 300}, "method": {"name": "harmonic phonons by finite displacements in r²SCAN", "program": "Our DFT code for the forces and phonopy 4.13 for the interpolation, with our own scripts for the force constants and sums", "known_error": "In our tests of r²SCAN, 11 of 136 crystals with a measured structure had an imaginary mode, and in 7 crystals whose lowest mode was at 20i to 73i cm⁻¹, VASP's lay within 9 cm⁻¹ of it."}, "notes": ["Wavevectors q are in the reciprocal axes of the conventional cell.", "The values leave out spin–orbit coupling.", "The remaining notes are on the crystal's structure and ground state.", "The gap in r²SCAN is typically 20 to 30% too narrow, by our tests.", "With spin–orbit coupling a gap in r²SCAN is usually too narrow, so it needn't be nearer the real one than the gap without."], "caution": "Some of these results are doubtful; see the notes after them.", "values": {"conductivity_W_per_m_K": null}, "structure": {"cell": {"a": 4.246, "c": 14.727}, "sites": [["La", "4e", 0, 0, 0.381], ["Hf", "2a", 0, 0, 0], ["N", "4c", 0, 0.5, 0], ["S", "4e", 0, 0, 0.1766]], "relaxed_in": "r²SCAN", "starting_structure": "a calculated one from the Alexandria database"}, "ground_state": {"method": "r²SCAN", "program": "our DFT code", "energy_above_hull_meV_per_atom": 12, "magnetic_order": "none"}, "notes_on_the_results": {"notes": ["No conductivity was calculated, since the Boltzmann equation needs every phonon to be real.", "There are imaginary modes at 6 of the 10 wavevectors that were calculated. The lowest calculated mode is 164i cm⁻¹ at q = (1/2, 1/2, 1/2). It has 100% of its kinetic energy on N, and moves the atoms mostly perpendicular to c. N moves furthest. So the crystal would distort at 0 K, unless zero-point motion prevents it. Heat can make such a structure stable, which harmonic phonons can't show."]}, "run_times": {"this_property": ["Our DFT code, r²SCAN single point, 9 runs (7 atoms, 256 k-points): 8 to 38 s each on 4 vCPUs (AMD EPYC), summing to 4.7 min.", "Our DFT code, r²SCAN single point, 40 runs: from 16 s (14 atoms, 128 k-points) to 48 s (28 atoms, 64 k-points) on 16 vCPUs (AMD EPYC), summing to 20 min.", "Our DFT code, r²SCAN DFPT permittivity and Born charges with their ground state (7 atoms, 200 k-points, 600-point k-mesh for the density and further k-points of its own for the field's response): 31 s on 16 vCPUs (AMD EPYC).", "phonopy, phonon spectrum and thermal properties from given force constants (7 atoms): 2 s on 4 vCPUs (Intel Xeon).", "phonopy, phonon density of states from given force constants (7 atoms): 2 s on 4 vCPUs (Intel Xeon).", "Together these used 5.9 vCPU-hours."]}}